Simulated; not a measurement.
{"formula": "Ba6SbB3S12", "space_group": "P2_1/c", "property": "a calculation that gave no result", "of": "a U for most anions' p and metals' d shells, and the gap", "method": {"name": "ACBN0, starting from the crystal as relaxed in r²SCAN+rVV10", "program": "The DFT code for the ground state", "in_general": "ACBN0 gives most anions' p shells and most metals' filled or filling d shells a U, from their Hartree–Fock energy, self-consistently in PBEsol without spin–orbit coupling. Its orbitals aren't orthogonalised, which can change gaps by 1 eV. A magnet starts from its ground state's order, and its orbitals' states aren't searched. On 67 crystals, four magnetic, our tests missed measured gaps by 0.5 eV on average, and by up to 2.4. Our own scripts read the gaps from them."}, "notes": ["Its times may leave out other runs that it had begun."], "structure": {"cell": {"a": 12.895, "b": 21.103, "c": 8.396, "beta": 101.65}, "sites": [["Ba", "4e", 0.0121, 0.1588, 0.3728], ["Ba", "4e", 0.1091, 0.6316, 0.658], ["Ba", "4e", 0.2642, 0.0825, 0.0585], ["Ba", "4e", 0.2694, 0.0129, 0.5495], ["Ba", "4e", 0.3678, 0.6376, 0.4047], ["Ba", "4e", 0.485, 0.6669, 0.9702], ["Sb", "4e", 0.2607, 0.248, 0.2368], ["B", "4e", 0.0568, 0.0056, 0.7688], ["B", "4e", 0.2357, 0.7201, 0.0274], ["B", "4e", 0.471, 0.5315, 0.7335], ["S", "4e", 0.0784, 0.0194, 0.2382], ["S", "4e", 0.0922, 0.0849, 0.71], ["S", "4e", 0.1119, 0.2046, 0.0369], ["S", "4e", 0.1317, 0.7384, 0.3929], ["S", "4e", 0.1654, 0.5483, 0.3458], ["S", "4e", 0.2301, 0.6343, 0.0315], ["S", "4e", 0.2636, 0.1536, 0.4172], ["S", "4e", 0.3359, 0.5566, 0.7295], ["S", "4e", 0.3447, 0.7397, 0.6598], ["S", "4e", 0.4096, 0.2062, 0.1272], ["S", "4e", 0.4344, 0.4113, 0.315], ["S", "4e", 0.4939, 0.5493, 0.2042]], "relaxed_in": "r²SCAN+rVV10", "starting_structure": "a measured one from the Crystallography Open Database"}, "notes_on_the_results": {"notes": ["For this cell Octopus would need more memory than a run is given here."]}}